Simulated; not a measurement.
{"formula": "Ba2Ag2Te3", "space_group": "C2/m", "property": "spin–orbit splittings at the band edges", "method": {"name": "r²SCAN with spin–orbit coupling", "program": "dft", "known_error": "In our tests on 11 semiconductors with no atom heavier than tellurium, r²SCAN's split-off energies were typically 5% under the measured ones (in Carrier and Wei, arXiv:cond-mat/0403409), while its gaps are usually too narrow, and its spin splittings have had only one test against measurement (Sakano et al., arXiv:1205.3005)."}, "notes": ["The bands, and so the gap, were made self-consistent with spin–orbit coupling, with no atom moved.", "The crystal has an inversion, which with time reversal keeps every level twofold, so no band's spins are split.", "Coordinates of k are in the reciprocal axes of the conventional cell.", "The remaining notes are on the crystal's structure and ground state.", "r²SCAN+rVV10 puts Cu's and Ag's filled d levels too high, so such a compound's gap is typically 0.6 to 1.1 eV too narrow, and can close.", "With spin–orbit coupling a gap in r²SCAN+rVV10 is usually too narrow, so it needn't be nearer the real one than the gap without."], "caution": "Some of these results are doubtful; see the notes after them.", "structure": {"cell": {"a": 17.204, "b": 4.632, "c": 13.593, "beta": 121.32}, "sites": [["Ag", "4i", 0.0344, 0, 0.3298], ["Ag", "4i", 0.4115, 0, 0.3265], ["Ba", "4i", 0.2612, 0, 0.6545], ["Ba", "4i", 0.4036, 0, 0.0472], ["Te", "4i", 0.0887, 0, 0.1617], ["Te", "4i", 0.1653, 0, 0.821], ["Te", "4i", 0.3921, 0, 0.5261]], "relaxed_in": "r²SCAN+rVV10", "starting_structure": "a calculated one from the Alexandria database"}, "values": {"r²SCAN_gap_without_the_coupling_eV": 1.57, "r²SCAN_gap_with_the_coupling_eV": 1.41, "valence_top_at": "Γ", "conduction_bottom_at": "zone-boundary point k = (0, 0, 0.5)", "valence_spin_splitting_meV": 0, "valence_spin_splitting_coefficient_α_eV_Å": 0, "conduction_spin_splitting_meV": 0, "conduction_spin_splitting_coefficient_α_eV_Å": 0}, "ground_state": {"method": "r²SCAN+rVV10", "program": "dft", "energy_above_hull_meV_per_atom": 32, "magnetic_order": "none"}, "notes_on_the_results": {"notes": ["Without the coupling, the valence edge at Γ has three levels within 324 meV. With it, the second pair of levels there lies 178 meV lower than the first, and the third 635 meV lower. The closest fit to one threefold level has a split-off energy of 493 meV. That doesn't count as a value, since levels so far apart may be unrelated, and fit by chance.", "Without the coupling, the conduction edge isn't a threefold level that lies clear of the other bands, so it gets no split-off energy."]}, "run_times": {"this_property": ["r²SCAN single point (14 atoms, 20 k-points): 14 s on 4 vCPUs (AMD EPYC).", "r²SCAN single point (14 atoms, 108 k-points): 13 s on 16 vCPUs (AMD EPYC).", "r²SCAN single point with band energies (14 atoms, 20 k-points, bands at 62 k-points): 19 s on 16 vCPUs (AMD EPYC).", "r²SCAN single point with band energies, 2 runs (14 atoms, 20 k-points, bands at 22 k-points): 25 to 27 s each on 4 vCPUs (AMD EPYC).", "r²SCAN+SOC single point with band energies (14 atoms, 20 k-points, with a search for the band edges over many further k-points): 36 s on 16 vCPUs (AMD EPYC).", "Together these used 23 vCPU-minutes."]}}